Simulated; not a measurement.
{"material": "Hf0.5Zr0.5O2 with N on 3.12% of the anion sites and F on 3.12% of the anion sites, stress-free", "series": ["Hf0.5Zr0.5O2 with n N on anion sites and n F on anion sites, in a cell of 32 formula units, stress-free: the number n changes", "Fluorite oxides with 2 N on anion sites and 2 F on anion sites, in a cell of 32 formula units, stress-free: the host changes", "Hf0.5Zr0.5O2 with 2 N on anion sites and 2 X on anion sites, in a cell of 32 formula units, stress-free: the element X changes"], "method": "Plane-wave PAW DFT in our DFT code, with static nuclei, in a neutral periodic cell of 32 formula units, Hf16Zr16O60N2F2. Structures were searched with the learned potential PET-MAD, which also proposed the steps, and relaxed on r²SCAN+rVV10's forces at the k-point (¼, ¼, ¼). Values in r²SCAN, PBEsol and LDA are each relaxed again in that functional, on its own lattice, and HSE06's are single points on the r²SCAN+rVV10 structures. Energies, gaps and charges are taken on four k-points that include Γ, after a search for lower electronic states, which also tries spin in the main method, and in the others if the gap is narrow. A gap is between the last filled and the first empty level there, a defect's included. The smooth cutoff is centred at 570 eV, or 510 eV in HSE06. The cell's edges are free and its angles held. The polar phase's long axis is a, its polar and spacer layers alternate along b, and its polar axis is c. Space groups are those of the pure oxides. The starting state was tested for a plateau by relaxing its atoms further, towards 0.001 eV/Å, and then its cell if they moved, and any fall of over 0.5 meV per formula unit was kept. The reversed states and any minimum on a route weren't tested so. The cations are in one fixed quasi-random arrangement. Coordinations are Hoppe's effective ones, with their weighted bond lengths. The dopants' and vacancies' sites aren't searched again in the reversed state, so it can differ in energy. Uniform reversal is a climbing elastic band on which the rows of anions along c are held in step, as is the ions' net shift along a and b. The atoms are otherwise free. A barrier is its top over the starting state. That top wasn't tested for a second unstable direction, so a lower way may lie beside it. The polarisation is half the charge that a reversal moves along c, by Berry phases. Those phases, and the images' and the reversed state's energies, are at (¼, ¼, ¼). The steepest slope is the field along c at which the band's own path would run downhill throughout. Nothing is relaxed in a field, so it only estimates the intrinsic coercive field. Real films switch by nuclei and moving walls, at lower fields. The free path holds no atoms, and its barrier depends on the cell's size. It was searched with PET-MAD, on which its way between the saddles rests. The other methods have only the saddle that is highest in the main one.", "known_errors": ["The checks against measurements give mean differences, for r²SCAN+rVV10 unless another method is named. Our marks were set beforehand. A value's is in brackets, and changes between compositions or stresses have to be within 50% of their size, with 80% going the right way.", "The polarisation by the tetragonal route, against spontaneous ones inferred from Y-doped HfO2 films: 12% off on 3 values (mark 20%). This met our marks.", "That polarisation, against √3 times the remanent one of (111) HfO2 films with Ce, Y or Zr: 2.1 times as large on 5 values (mark 20%); the changes are 46% off; 2 of 2 go the right way. This missed our marks. A remanent value counts only the part of a film that is polar and switches.", "The steepest slope of a uniform reversal's energy against its polarisation, on the route where it's least, against the coercive fields along c of (111) HfO2 films with Ce, Y or Zr: 7.7 times as large on 5 values (mark 50%). This missed our marks. Films switch by nuclei and moving walls.", "Barriers have no measured values. Other dopants weren't checked, nor the effects of vacancies or strain.", "VASP's r²SCAN+rVV10 differs by 4% on 22 barriers (of 74 meV per formula unit on average).", "In undoped crystals, on 24 barriers (of 106 meV per formula unit on average), the differences from the RPA are 5% for r²SCAN+rVV10, 7% for r²SCAN, 5% for PBEsol, 9% for LDA and 12% for HSE06.", "The free path is searched twice, the second time harder, and the lower sound one is kept. ", "Our DFT code warns that the Berry phases' mesh is coarse, but 2×2×4 k-points changed 15 polarisations by 0.3% at most.", "Another quasi-random arrangement of the dopants changed 48 uniform barriers by 11% on average, and 37 meV per formula unit at most."], "starting_state": {"r²SCAN+rVV10": {"a_b_c_A": [5.251, 5.048, 5.079], "volume_per_cation_site_A3": 33.65, "by_element": {"Hf": {"coordination": 6.8, "bond_A": 2.137, "bader_charge_e": 2.72}, "Zr": {"coordination": 6.7, "bond_A": 2.145, "bader_charge_e": 2.68}, "O": {"coordination": 3.4, "bond_A": 2.138, "bader_charge_e": -1.36}, "N": {"coordination": 4.0, "bond_A": 2.127, "bader_charge_e": -1.71}, "F": {"coordination": 2.9, "bond_A": 2.241, "bader_charge_e": -0.82}}, "mean_anion_shifts_from_fluorite_A": {"tetragonal_along_a": 0.35, "polar_along_c": 0.281, "antipolar_along_c": 0.278}}, "gap_eV": {"r²SCAN+rVV10": 4.27, "HSE06": 5.3}}, "uniform_reversal": {"by the tetragonal structure": {"motion": "The threefold oxygens go back through their fluorite sites, and the same layers end polar.", "barrier_meV_per_formula_unit": {"r²SCAN+rVV10": 65.1, "r²SCAN": 65.8, "PBEsol": 62.2, "LDA": 57.9, "HSE06": 64.0}, "polarisation_uC_per_cm2": {"r²SCAN+rVV10": 50.7, "r²SCAN": 49.2, "PBEsol": 51.4, "LDA": 53.3}, "steepest_slope_as_a_field_there_and_back_MV_per_cm": {"r²SCAN+rVV10": [14.7, 15.3], "r²SCAN": [13.9, 14.7], "PBEsol": [14.7, 15.0], "LDA": [14.0, 14.5]}, "reversed_state's_energy_meV_per_formula_unit": {"r²SCAN+rVV10": 0.8, "r²SCAN": 0.8, "PBEsol": 1.0, "LDA": 1.0}, "r²SCAN+rVV10": {"band": "It began as a straight one by the undistorted tetragonal structure, since a band by way of the relaxed tetragonal minimum was higher.", "anions'_mean_travel_against_the_cations_A": 0.563, "effective_charge_of_an_anion_over_that_travel_e": -1.89, "images": {"charge_switched_uC_per_cm2": [0.0, 6.9, 13.6, 20.8, 28.9, 38.6, 50.7, 66.1, 73.3, 81.0, 88.0, 94.6, 101.4], "energy_meV_per_formula_unit": [0.0, 8.2, 27.1, 47.7, 60.8, 63.5, 62.6, 65.1, 62.4, 49.5, 28.5, 9.1, 0.8], "largest_force_left_eV_per_A": 0.04}}, "top": {"r²SCAN+rVV10": {"a_b_c_A": [5.213, 5.076, 5.08], "volume_per_cation_site_A3": 33.6, "by_element": {"Hf": {"coordination": 6.4, "bond_A": 2.136, "bader_charge_e": 2.73}, "Zr": {"coordination": 6.4, "bond_A": 2.142, "bader_charge_e": 2.68}, "O": {"coordination": 3.2, "bond_A": 2.137, "bader_charge_e": -1.36}, "N": {"coordination": 3.9, "bond_A": 2.13, "bader_charge_e": -1.73}, "F": {"coordination": 2.9, "bond_A": 2.251, "bader_charge_e": -0.82}}, "mean_anion_shifts_from_fluorite_A": {"tetragonal_along_a": 0.283, "polar_along_c": -0.078, "antipolar_along_c": -0.057}}, "gap_eV": {"r²SCAN+rVV10": 4.44, "HSE06": 5.49}}}, "with the layers changing roles": {"motion": "The spacer layers turn polar as the polar ones turn into spacers. Halfway is the Pbcn structure, or the tetragonal one where the antipolar shift vanishes.", "barrier_meV_per_formula_unit": {"r²SCAN+rVV10": 77.5, "r²SCAN": 75.7, "PBEsol": 75.6, "LDA": 74.8, "HSE06": 75.9}, "polarisation_uC_per_cm2": {"r²SCAN+rVV10": 49.8, "r²SCAN": 47.9, "PBEsol": 50.3, "LDA": 52.6}, "steepest_slope_as_a_field_there_and_back_MV_per_cm": {"r²SCAN+rVV10": [14.6, 7.6], "r²SCAN": [14.4, 7.4], "PBEsol": [14.7, 7.3], "LDA": [14.7, 7.2]}, "reversed_state's_energy_meV_per_formula_unit": {"r²SCAN+rVV10": 48.9, "r²SCAN": 47.6, "PBEsol": 49.9, "LDA": 51.4}, "antipolar_shift_near_halfway_A": {"r²SCAN+rVV10": 0.02, "r²SCAN": 0.01, "PBEsol": 0.01, "LDA": 0.01}, "r²SCAN+rVV10": {"anions'_mean_travel_against_the_cations_A": 0.539, "effective_charge_of_an_anion_over_that_travel_e": -1.94, "images": {"charge_switched_uC_per_cm2": [0.0, 5.8, 11.6, 17.6, 24.3, 31.7, 39.6, 50.5, 61.1, 68.5, 73.0, 81.7, 88.0, 93.9, 99.6], "energy_meV_per_formula_unit": [0.0, 6.1, 21.2, 39.6, 55.1, 63.2, 64.2, 64.7, 70.2, 76.7, 77.6, 70.9, 61.6, 52.8, 48.9], "largest_force_left_eV_per_A": 0.06}}, "top": {"r²SCAN+rVV10": {"a_b_c_A": [5.234, 5.077, 5.084], "volume_per_cation_site_A3": 33.78, "by_element": {"Hf": {"coordination": 6.3, "bond_A": 2.124, "bader_charge_e": 2.72}, "Zr": {"coordination": 6.4, "bond_A": 2.14, "bader_charge_e": 2.69}, "O": {"coordination": 3.2, "bond_A": 2.13, "bader_charge_e": -1.36}, "N": {"coordination": 3.7, "bond_A": 2.125, "bader_charge_e": -1.74}, "F": {"coordination": 3.2, "bond_A": 2.264, "bader_charge_e": -0.82}}, "mean_anion_shifts_from_fluorite_A": {"tetragonal_along_a": 0.302, "polar_along_c": -0.112, "antipolar_along_c": 0.094}}, "gap_eV": {"r²SCAN+rVV10": 4.4, "HSE06": 5.44}}}, "across the cation planes": {"motion": "The threefold oxygens go on through a plane of cations, by the Pbcm structure. That moves charge the opposite way to the other two routes.", "barrier_meV_per_formula_unit": {"r²SCAN+rVV10": 150.3, "r²SCAN": 161.4, "PBEsol": 150.2, "LDA": 148.9, "HSE06": 177.9}, "polarisation_uC_per_cm2": {"r²SCAN+rVV10": 66.4, "r²SCAN": 67.4, "PBEsol": 66.0, "LDA": 66.0}, "steepest_slope_as_a_field_there_and_back_MV_per_cm": {"r²SCAN+rVV10": [17.4, 16.9], "r²SCAN": [18.0, 17.5], "PBEsol": [18.1, 17.6], "LDA": [18.8, 18.7]}, "reversed_state's_energy_meV_per_formula_unit": {"r²SCAN+rVV10": 11.2, "r²SCAN": 11.2, "PBEsol": 10.5, "LDA": 10.8}, "r²SCAN+rVV10": {"anions'_mean_travel_against_the_cations_A": 0.707, "effective_charge_of_an_anion_over_that_travel_e": -1.97, "images": {"charge_switched_uC_per_cm2": [0.0, 8.2, 18.8, 32.2, 48.7, 69.6, 86.0, 100.6, 113.6, 124.4, 132.8], "energy_meV_per_formula_unit": [0.0, 9.7, 41.4, 89.8, 134.5, 150.1, 136.4, 97.7, 52.0, 20.9, 11.2], "largest_force_left_eV_per_A": 0.05}}, "top": {"r²SCAN+rVV10": {"a_b_c_A": [5.267, 4.969, 5.036], "volume_per_cation_site_A3": 32.95, "by_element": {"Hf": {"coordination": 6.3, "bond_A": 2.125, "bader_charge_e": 2.71}, "Zr": {"coordination": 6.2, "bond_A": 2.128, "bader_charge_e": 2.66}, "O": {"coordination": 3.1, "bond_A": 2.115, "bader_charge_e": -1.35}, "N": {"coordination": 4.0, "bond_A": 2.105, "bader_charge_e": -1.68}, "F": {"coordination": 2.6, "bond_A": 2.228, "bader_charge_e": -0.82}}, "mean_anion_shifts_from_fluorite_A": {"tetragonal_along_a": 0.378, "polar_along_c": 0.649, "antipolar_along_c": 0.647}}, "gap_eV": {"r²SCAN+rVV10": 4.04, "HSE06": 5.06}}}}, "easiest_uniform_route": {"r²SCAN+rVV10": "by the tetragonal structure", "r²SCAN": "by the tetragonal structure", "PBEsol": "by the tetragonal structure", "LDA": "by the tetragonal structure", "HSE06": "by the tetragonal structure"}, "lowest_free_path_found": {"search": "PET-MAD relaxed 14 paths, towards 3 reversed states. The one that was kept, by its r²SCAN+rVV10 top, began as the route across the cation planes, taken by single rows of oxygen. It has 5 high summits in PET-MAD, of which r²SCAN+rVV10 refined 2.", "barrier_meV_per_formula_unit": {"r²SCAN+rVV10": 58.3, "r²SCAN": 62.2, "PBEsol": 57.6, "LDA": 57.7, "HSE06": 68.0}, "r²SCAN+rVV10": {"barrier_eV_per_cell": 1.87, "barrier_over_the_lowest_uniform_one": 0.9, "rows_of_oxygen_at_the_top": {"under a fifth of the way": 0, "on their way": 2, "over four fifths of the way": 6}}, "top": {"r²SCAN+rVV10": {"a_b_c_A": [5.244, 5.019, 5.079], "volume_per_cation_site_A3": 33.42, "by_element": {"Hf": {"coordination": 6.7, "bond_A": 2.134, "bader_charge_e": 2.72}, "Zr": {"coordination": 6.6, "bond_A": 2.143, "bader_charge_e": 2.67}, "O": {"coordination": 3.4, "bond_A": 2.134, "bader_charge_e": -1.35}, "N": {"coordination": 3.9, "bond_A": 2.119, "bader_charge_e": -1.69}, "F": {"coordination": 2.7, "bond_A": 2.217, "bader_charge_e": -0.82}}, "mean_anion_shifts_from_fluorite_A": {"tetragonal_along_a": 0.315, "polar_along_c": 0.845, "antipolar_along_c": 0.84}}, "gap_eV": {"r²SCAN+rVV10": 4.15, "HSE06": 5.16}}}, "changes": {"from": "Hf0.5Zr0.5O2, stress-free", "the barrier to uniform reversal by the tetragonal structure, in meV per formula unit": {"r²SCAN+rVV10": 2.9, "r²SCAN": 4.7, "PBEsol": 3.0, "LDA": 1.0, "HSE06": 4.6, "methods_agree_on_the_sign": "too close to tell"}, "the barrier to uniform reversal with the layers changing roles, in meV per formula unit": "Not compared, as the two cases' bands pass by different structures halfway.", "the barrier to uniform reversal across the cation planes, in meV per formula unit": {"r²SCAN+rVV10": 2.1, "r²SCAN": -0.4, "PBEsol": -2.2, "LDA": 0.6, "HSE06": -3.6, "methods_agree_on_the_sign": "no"}, "the barrier on the lowest free path found, in meV per formula unit": {"r²SCAN": 0.8, "HSE06": 0.2, "methods_agree_on_the_sign": "too close to tell"}, "the polarisation that reverses by the tetragonal structure, in μC/cm²": {"r²SCAN+rVV10": -3.1, "r²SCAN": -2.8, "PBEsol": -3.1, "LDA": -3.4, "methods_agree_on_the_sign": "yes"}, "the polarisation that reverses across the cation planes, in μC/cm²": {"r²SCAN+rVV10": -0.9, "r²SCAN": -1.1, "PBEsol": -1.0, "LDA": -0.7, "methods_agree_on_the_sign": "yes"}}, "r²SCAN+rVV10_structure_at_the_top_by_the_tetragonal_structure": {"cell_A": [[10.426, 0.0, 0.0], [0.0, 10.152, 0.0], [0.0, 0.0, 10.159]], "fractional_positions": {"Hf": "0.0001 0.0034 0.0169; 0.9952 0.9960 0.5230; 0.0000 0.2379 0.7703; 0.9941 0.4957 0.5269; 0.0025 0.7502 0.2719; 0.2420 0.2472 0.5267; 0.2349 0.7346 0.5212; 0.5018 0.2548 0.2729; 0.5080 0.2524 0.7731; 0.4985 0.5034 0.0259; 0.4915 0.5083 0.5277; 0.4994 0.7507 0.2740; 0.7511 0.0022 0.7722; 0.7493 0.2456 0.0252; 0.7463 0.2494 0.5192; 0.7462 0.7481 0.0240", "Zr": "0.0036 0.2472 0.2729; 0.9957 0.5049 0.0246; 0.0003 0.7452 0.7745; 0.2540 0.9981 0.2795; 0.2489 0.0180 0.7892; 0.2479 0.2375 0.0332; 0.2537 0.4982 0.2704; 0.2704 0.5182 0.7652; 0.2449 0.7504 0.0258; 0.5002 0.0012 0.0204; 0.4973 0.0100 0.5199; 0.5066 0.7441 0.7763; 0.7539 0.9993 0.2703; 0.7516 0.4995 0.2715; 0.7548 0.5000 0.7708; 0.7434 0.7483 0.5189", "O": "0.1489 0.1194 0.1554; 0.0981 0.1188 0.3985; 0.1459 0.1103 0.6408; 0.0987 0.3674 0.1331; 0.1557 0.3662 0.3868; 0.0925 0.3565 0.6358; 0.1463 0.6218 0.1466; 0.0965 0.6203 0.3978; 0.1387 0.6079 0.6415; 0.1069 0.6179 0.8938; 0.0941 0.8691 0.1366; 0.1520 0.8659 0.3867; 0.0866 0.8539 0.6301; 0.1537 0.8669 0.8862; 0.3990 0.1286 0.1467; 0.3498 0.1340 0.3967; 0.3968 0.1301 0.6498; 0.3626 0.1408 0.8991; 0.3505 0.3803 0.1371; 0.4068 0.3881 0.3860; 0.3450 0.3805 0.6356; 0.4147 0.3933 0.8807; 0.3990 0.6283 0.1459; 0.3449 0.6345 0.3870; 0.3594 0.6370 0.9018; 0.3463 0.8802 0.1397; 0.4045 0.8848 0.3900; 0.4037 0.8914 0.8782; 0.6490 0.1210 0.1459; 0.6000 0.1251 0.3954; 0.6487 0.1266 0.6465; 0.6052 0.1196 0.8946; 0.5983 0.3687 0.1368; 0.6552 0.3660 0.3848; 0.5954 0.3753 0.6381; 0.6642 0.3621 0.8858; 0.6478 0.6215 0.1463; 0.5957 0.6221 0.3964; 0.6465 0.6247 0.6477; 0.6070 0.6168 0.8978; 0.5944 0.8660 0.1346; 0.6518 0.8690 0.3837; 0.5830 0.8740 0.6371; 0.6565 0.8677 0.8878; 0.8998 0.1280 0.1437; 0.8496 0.1262 0.3968; 0.8962 0.1224 0.6467; 0.8517 0.1292 0.8950; 0.8476 0.3811 0.1356; 0.9043 0.3782 0.3878; 0.8446 0.3784 0.6348; 0.9187 0.3834 0.8826; 0.8970 0.6299 0.1468; 0.8479 0.6261 0.3962; 0.8949 0.6245 0.6467; 0.8534 0.6295 0.8979; 0.8451 0.8791 0.1368; 0.9024 0.8782 0.3869; 0.8370 0.8808 0.6353; 0.9047 0.8843 0.8839", "N": "0.1106 0.1283 0.8995; 0.3882 0.6410 0.6438", "F": "0.1695 0.3754 0.8890; 0.3241 0.8954 0.6252"}}, "run_times": ["tighter r²SCAN+rVV10 relaxations of the phases in our DFT code, 5 runs (96 atoms): 65 to 86 s each on 8 vCPUs (AMD EPYC 9755).", "one route's r²SCAN+rVV10 relaxations and elastic bands in our DFT code, with starts and steps from PET-MAD, 4 runs (96 atoms): 786 to 2,181 s each on 8 vCPUs (AMD EPYC 9755, Intel Xeon 6975P-C).", "a search for paths with PET-MAD, and its r²SCAN+rVV10 saddles in our DFT code, 2 runs (96 atoms): 1,206 to 1,920 s each on 16 vCPUs (AMD EPYC 9755).", "r²SCAN+rVV10 single points in our DFT code, with a search for lower electronic states and Bader charges (96 atoms): 1,947 s on 8 vCPUs (AMD EPYC 9755).", "the phases, bands and saddle relaxed again in r²SCAN, in our DFT code, with steps from PET-MAD (96 atoms): 2,083 s on 8 vCPUs (AMD EPYC 9755).", "tighter r²SCAN relaxations of the phases in our DFT code (96 atoms): 343 s on 8 vCPUs (AMD EPYC 9755).", "r²SCAN single points in our DFT code, with a search for lower electronic states (96 atoms): 1,227 s on 8 vCPUs (AMD EPYC 9755).", "the phases, bands and saddle relaxed again in PBEsol, in our DFT code, with steps from PET-MAD (96 atoms): 1,806 s on 8 vCPUs (AMD EPYC 9755).", "tighter PBEsol relaxations of the phases in our DFT code (96 atoms): 249 s on 8 vCPUs (AMD EPYC 9755).", "PBEsol single points in our DFT code, with a search for lower electronic states (96 atoms): 239 s on 8 vCPUs (AMD EPYC 9755).", "the phases, bands and saddle relaxed again in LDA, in our DFT code, with steps from PET-MAD (96 atoms): 1,605 s on 8 vCPUs (AMD EPYC 9755).", "tighter LDA relaxations of the phases in our DFT code (96 atoms): 250 s on 8 vCPUs (AMD EPYC 9755).", "LDA single points in our DFT code, with a search for lower electronic states (96 atoms): 327 s on 8 vCPUs (AMD EPYC 9755).", "HSE06 single points in our DFT code, with a search for lower electronic states (96 atoms): 76 s on one H100.", "r²SCAN+rVV10 single points in our DFT code, with a search for lower electronic states and Berry phases (96 atoms): 2,260 s on 8 vCPUs (AMD EPYC 9755).", "r²SCAN single points in our DFT code, with a search for lower electronic states and Berry phases (96 atoms): 2,724 s on 8 vCPUs (AMD EPYC 9755).", "PBEsol single points in our DFT code, with a search for lower electronic states and Berry phases (96 atoms): 746 s on 8 vCPUs (AMD EPYC 9755).", "LDA single points in our DFT code, with a search for lower electronic states and Berry phases (96 atoms): 622 s on 8 vCPUs (AMD EPYC 9755)."]}